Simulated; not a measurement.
{"formula": "Sc3FeRu4", "space_group": "P4/mmm", "property": "orbital make-up of the electronic states", "method": {"name": "r²SCAN, with Löwdin's projections of the states", "program": "our DFT code", "known_error": "In our tests on 61 crystals, our DFT code and VASP agreed within 0.05 eV on a centre and 1 point on a share nine times in ten, but another choice of orbitals often changes a share by 10 to 60% of itself, and typically moves a centre by 0.1 eV, or by 0.3 for an early metal's d and 0.7 for a metal's p."}, "notes": ["Our DFT code projects the states on free atoms' orbitals, made orthogonal by Löwdin's method, and our own script averages over energy, so counts and shares are approximate.", "A shell's centre is the mean energy of the middle 80% of its filled states, over all its element's atoms, and its marks are the means around their 10% and 90% points. Its count includes its share of the bonds, so a formally empty shell has one too.", "Energies are from the Fermi level, and states are counted down to −12 eV, or −17 for Sc 3d. A shell may have gaps between its marks, so its centre is a mean and needn't be a level. Weight in a distant band can pull a mark far out, and the centre too.", "Densities of states are of both spins, and are converged to about 5%, except beside narrow peaks and in dips. Those at the Fermi level are averaged over about 0.1 eV, so beside a steep edge they take in its tail.", "The rest of the states lies in shells that aren't named, such as most elements' outer s, or in no orbital, as between the atoms. Most metals' empty p shells aren't projected on, so their neighbours' counts and shares take in part of that weight.", "The d shell of Sc is wide enough to take in part of the neighbours' states, so its weight in the filled states and at the Fermi level can be too high.", "The remaining notes are on the crystal's structure and ground state.", "r²SCAN puts the magnetic metals Cr, Fe and Co too low in energy beside many of their compounds, so one that has been made can seem unstable, most of all where that element is among its competing phases.", "A non-collinear magnetic order, of which none was calculated, may be lower.", "r²SCAN can give a metal moments that are too large, or that the real one lacks, and can choose the wrong order."], "caution": "The crystal's structure or ground state is in some doubt; see the notes after the results.", "structure": {"cell": {"a": 3.141, "c": 12.55}, "sites": [["Sc", "1a", 0, 0, 0], ["Sc", "2g", 0, 0, 0.256], ["Fe", "1b", 0, 0, 0.5], ["Ru", "2h", 0.5, 0.5, 0.1291], ["Ru", "2h", 0.5, 0.5, 0.3898]], "relaxed_in": "r²SCAN", "starting_structure": "a calculated one from the Alexandria database"}, "values": {"filled_shells": {"Sc 3d": {"electrons_per_atom": 1.8, "centre_eV": -1.92, "lower_mark_eV": -3.4, "upper_mark_eV": -0.5}, "Fe 3d": {"electrons_per_atom": 6.4, "centre_eV": -3.5, "lower_mark_eV": -4.9, "upper_mark_eV": -1.2}, "Ru 4d": {"electrons_per_atom": 7.5, "centre_eV": -1.92, "lower_mark_eV": -3.6, "upper_mark_eV": -0.5}}, "states_at_the_fermi_level_per_eV_per_atom": 0.73, "mean_states_per_eV_per_atom_in_ranges_from_the_fermi_level": {"−1.5 to 0 eV": 1.33, "−0.3 to 0 eV": 0.97, "0 to 0.3 eV": 0.57, "0 to 1.5 eV": 0.57}, "shares_at_the_fermi_level_percent": {"Ru 4d": 58, "Sc 3d": 18, "Fe 3d": 6, "the rest": 18}, "states_at_the_fermi_level_per_eV_per_atom_of_its_element": {"Sc 3d": 0.36, "Fe 3d": 0.33, "Ru 4d": 0.85}}, "ground_state": {"method": "r²SCAN", "program": "our DFT code", "energy_above_hull_meV_per_atom": 53, "magnetic_order": "antiferromagnetic"}, "notes_on_the_results": {"notes": ["Within 1.5 eV of the Fermi level the density of states, per eV and atom and averaged over about 0.1 eV, is highest (1.71) at −1.20 eV. Within 1.5 eV of the Fermi level it is lowest (0.36) at +0.95 eV.", "The remaining notes are on the crystal's structure and ground state.", "In its magnetic order, a distortion shifts atoms by up to 0.03 Å, which is averaged out in the structure that is given."]}, "run_times": {"this_property": ["Our DFT code, r²SCAN single point with density of states (32 atoms, 200 k-points, 960-point k-mesh for the density of states, spin-polarised): 5.1 min on 16 vCPUs (AMD EPYC)."]}}